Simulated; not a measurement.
{"formula": "Ta2O5", "space_group": "C2/c", "property": "point defect", "of": {"defect": "Co on Ta's site"}, "method": {"name": "r²SCAN supercell at one k-point, searched from several starting structures in PBEsol, corrected for its size, and set against HSE06's band edges", "program": "VASP 6.6.1, with our DFT code for the band edges and the permittivity, and pydefect 0.10.1 for the correction", "known_error": "Twenty-nine levels of Ti to Cu, nearly all in tetrahedral semiconductors, were 0.2 eV from measured ones on average, but both in gaps of over 3.5 eV were 0.8 too high; formation energies were 0.5 eV off for Schottky and Frenkel pairs, nearly all in halides, and a like calculation of neutral oxygen vacancies was 0.8 eV off. This method failed a later check on 3d metals on a host atom's site, though it would have passed without the cases in Ge. It missed 8 of 35 measured levels, and we allowed at most a fifth. With each missed one put at a band edge, it was off by 19% of the gap on average, and a guess of mid-gap by 23%. That leaves out 10 more, which it hadn't been run for. Of the 19 in hosts other than Ge it missed 1, and was off by 10%, against that guess's 24%."}, "notes": ["Charges from +4 to −4 were calculated, in a supercell of 70 atoms whose images lie 9.7 Å apart. There, at one mean-value k-point, away from Γ, VASP relaxed 112 defect structures with PBEsol, and then, with r²SCAN, the best at each charge that the defect held. A relaxation stops, often at its first step in the second functional, once it is predicted to gain under 4 meV more in the first or 8 meV in the second, and that gain is counted. One that runs out of steps may have up to 50 meV left. The size correction (after Kumagai and Oba) uses a static permittivity of 20 to 47 by axis.", "The band edges are HSE06's, by our DFT code, 4.7 eV apart. Aligned by the mean electrostatic potential, HSE06's valence-band top lies 0.72 eV below r²SCAN's, and its conduction-band bottom 0.33 eV above r²SCAN's, whose gap is 3.64 eV with the supercell's settings. These values leave out spin–orbit coupling, which narrows the ground state's gap by 0.04 eV. Unless it is said below, a deep level stays put while those edges move, so its depth changes by that edge's shift.", "Only the nearest neighbours are listed, so longer bonds may be left out.", "The remaining notes are on the crystal's structure and ground state.", "In a wide-gap oxide of Ti, V, Nb, Ta, Mo or W, the gap in r²SCAN is typically 0 to 15% below the measured edge of absorption, by our tests."], "caution": "Some of these results are doubtful; see the notes after them.", "structure": {"cell": {"a": 12.82, "b": 4.867, "c": 5.534, "beta": 103.83}, "sites": [["Ta", "8f", 0.1403, 0.2463, 0.2653], ["O", "4e", 0, 0.1032, 0.25], ["O", "8f", 0.1103, 0.4452, 0.975], ["O", "8f", 0.2049, 0.0707, 0.6276]], "relaxed_in": "r²SCAN", "starting_structure": "a calculated one from the Open Quantum Materials Database"}, "values": {"stable_charges": null, "transition_levels": null, "formation_energy_with_fermi_level_at_valence_band_top_eV": null, "formation_energy_with_fermi_level_in_mid_gap_eV": null}, "ground_state": {"method": "r²SCAN", "program": "our DFT code", "energy_above_hull_meV_per_atom": 0, "magnetic_order": "none"}, "notes_on_the_results": {"notes": ["The defect's levels aren't settled, since at a charge of +3 a run didn't finish or didn't settle.", "The study goes on without counting those runs of the defect, so none of the numbers below is settled. As the Fermi level rises through the gap, the defect's charge goes from +4 to +3, then 0, then −1, then −2, then −3, then −4. (+4/+3) lies 0.15 eV above the valence-band top and 4.55 eV below the conduction-band bottom. (+3/0) lies 1.02 eV above the valence-band top and 3.67 eV below the conduction-band bottom. It takes more than one electron at once, but there the charge +2 lies 0.01 eV higher and +1 lies 0.01 eV higher, so near that a negative U isn't shown. (0/−1) lies 1.48 eV above the valence-band top and 3.21 eV below the conduction-band bottom. (−1/−2) lies 1.74 eV above the valence-band top and 2.95 eV below the conduction-band bottom. (−2/−3) lies 2.69 eV above the valence-band top and 2.01 eV below the conduction-band bottom. (−3/−4) lies 4.62 eV above the valence-band top and 0.08 eV below the conduction-band bottom. But one of the defect's orbitals is on the border between those that move with their band edge and those that don't, which leaves its level (−3/−4) unsettled.", "At a charge of −2, it has 6 O at 1.85 to 2.03 Å, where Ta had 6 O at 1.84 to 2.15 Å. At a charge of −3, with three unpaired electrons and 90% of the atoms' spin on one Co, it has 6 O at 1.93 to 2.17 Å, where Ta had 6 O at 1.84 to 2.15 Å. At a charge of −1, with five unpaired electrons and 66% of the atoms' spin on one Co, it has 6 O at 1.75 to 2.24 Å, where Ta had 6 O at 1.84 to 2.15 Å. At a charge of 0, with two unpaired electrons and 87% of the atoms' spin on one Co and one O, it has 6 O at 1.68 to 2.02 Å, where Ta had 6 O at 1.84 to 2.15 Å. At a charge of −4, with two unpaired electrons and 78% of the atoms' spin on one Co, it has 6 O at 1.97 to 2.15 Å, where Ta had 6 O at 1.84 to 2.15 Å.", "Formation energy, not settled: 1.93 eV with the Fermi level in mid-gap (0.19 eV at the valence-band top and −4.85 eV at the conduction-band bottom), under the conditions of growth that favour the defect most, with chemical potentials, counted from the elements at 0 K, of −1.72 eV for Co and −8.07 eV for Ta, in equilibrium with O₂ gas at 1000 K and 1 bar and solid Co₃O₄ from the Materials Project. Where the energy is below zero, the defect would form until it had moved the Fermi level.", "At a charge of +3 the defect can capture an electron from the conduction-band bottom, which frees 3.66 eV. Its luminescence isn't settled, since its levels aren't, so these numbers are only for information. The atoms then move, by 2.2 amu^½ Å in mass-weighted distance, and give 0.82 eV to phonons, so the emission peaks at 2.84 eV. Of that relaxation, 0.25 eV is the correction for the cell's size, mostly for the ions' polarisation beyond it. The motion and its forces are only those within the cell. By the forces that set off that motion, the phonons' mean energy is 70 meV, and so the Huang–Rhys factor is 12. That makes the band 0.57 eV wide at half its height in the cold, and 0.60 eV at 300 K. The two states' parabolas cross 2.5 eV up, which is the classical barrier to capture without light. Any error in HSE06's gap passes into these energies. This capture is at the level (+3/+2), 1.04 eV above the valence-band top and 3.66 eV below the conduction-band bottom. That isn't among the levels above, since the state at a charge of +2 misses being stable by 0.01 eV where it comes nearest. In that state, with four unpaired electrons and 56% of the atoms' spin on one Co, it has 5 O at 1.80 to 1.90 Å, where Ta had 6 O at 1.84 to 2.15 Å (of which 1 O is now 2.36 Å away), and lies 0.5 Å off the site, and one O atom has moved 1.5 Å off its site, and two O have formed a bond of 1.33 Å.", "At a charge of +3 at least one starting structure didn't settle, or rearranged the whole cell, and is left out. Where Co has a partly filled d or f shell, its levels are less sure, since r²SCAN misplaces such a shell. The spin isn't settled, since with three unpaired electrons the charge of +3 lies only about 0.01 eV higher than with five; and with one unpaired electron the charge of −1 lies only about 0.02 eV higher than with five. That near the valence-band top, and at so high a charge, (+4/+3) may not lie in the gap at all, given the error of the correction for the cell's size. That near the conduction-band bottom, and at so high a charge, (−3/−4) may not lie in the gap at all, given the error of the correction for the cell's size.", "No functional gave this defect settled charges or levels, so there are none to compare. The defect wasn't calculated in DD-RSH-CAM.", "Across a series of dopants on Ta's site in this crystal, r²SCAN, HSE06 and DD-RSH-CAM mostly agree on the trend of the levels that all three give as values. Among 12 dopants, 37 pairs of those levels have the same charges and lie at least 5% of the gap apart in some functional, and all three put 31 of these pairs in the same order. That leaves out any level that one of them doesn't settle, on which they may agree less. On whether a dopant can turn positive, negative, both or neither anywhere in the gap, they agree for 11 of the 12 whose stable charges all three give."]}, "run_times": {"this_property": ["Our DFT code, r²SCAN single point (14 atoms, 60 k-points): 4 s on 4 vCPUs (AMD EPYC).", "Our DFT code, HSE06 single point with band energies (14 atoms, 36 k-points, bands at 7 k-points): 61 s on 16 vCPUs (AMD EPYC).", "Our DFT code, r²SCAN single point with band energies (14 atoms, 120 k-points, bands at 4 k-points): 8 s on 4 vCPUs (AMD EPYC).", "Our DFT code, r²SCAN DFPT Γ-point phonons, permittivity and Born charges with their ground state (14 atoms, 60 k-points, further k-points of its own for the field's response): 23 s on 16 vCPUs (AMD EPYC).", "pydefect, finite-size charge corrections, 102 runs: 1 to 4 s each on 4 vCPUs, summing to 3.5 min.", "Its runs, timed or not, include those on the perfect crystal, and any on an element, but not those behind its hull of competing phases."]}}